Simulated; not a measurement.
{"film": "amorphous In–Zn oxide (In:Zn = 5:1)", "defect": "one added H", "method": "Plane-wave PAW DFT in VASP 6.6.1, with the potentials In_d, Ga_d_GW, Zn, O and H, at 450 eV, in a periodic amorphous cell of about 72 metal atoms, made self-consistent at the one k-point (¼, ¼, ¼). Each run begins with a rough one in PBEsol, which in a charged cell gives a BRMIX warning, as it starts from neutral atoms. Every run is a single point at a structure that r²SCAN relaxed in our DFT code, in a cell that a learned potential had quenched. A defect's structure is a minimum from a search about one site. It needn't be the lowest there, nor its charge the stable one. The cell has one defect for about 100 O, and a uniform background cancels any charge. Its O are matched to the perfect film's by the least movement, which also names any vacant site, and a distance from the defect is from the nearest of that site and its H. r²SCAN and LAK are meta-GGAs, and HSE06 is a screened hybrid. A shift is a core electron's binding energy, as XPS sees it, less its element's mean in the perfect cell. An initial-state shift has no hole, and is that of the depth of r²SCAN's 1s level, for the metals too. A shift with the hole comes from the cost in total energy of taking an electron from one atom's O 1s, In 3d, Ga 2p or Zn 2p shell and out of the cell, while the valence electrons relax, without spin, and the atoms and the other core electrons are held. That cost less the 1s level's depth is set against its mean over eight O, or two atoms of that metal, drawn at random from the perfect cell, and the difference is added to the initial-state shift. A defect's cell is aligned with the perfect one on the levels of the half of the atoms that lie furthest from the defect. The atoms described are any hydroxyl's O, the nearest metal to any H on metal and, where electrons are trapped, the nearby metal or pair of metals whose spheres gain most s electrons in r²SCAN. Beside an H, those must also match the metals that hold the electrons in our DFT code. If that leaves no O or no metal, the most changed one is added, which is that within 4 Å whose 1s level the defect moves most, up or down. In, Ga and Zn count as bonded to O within 2.65, 2.35 and 2.5 Å, and to H within 2.45, 2.2 and 2.25, and H to O within 1.3.", "film's_making": "The film is modelled by 7 cubic, periodic and stoichiometric cells of 174 atoms, with no surface and no hydrogen of their own. A learned potential cooled each from a melt, at 30 K/ps from 1,900 to 700 K, at no pressure. Most compositions were cooled more slowly, but those like this one then tend to crystallise. 1 more of this film's cells was dropped for beginning to crystallise. r²SCAN relaxed the cells to zero pressure, though a cube keeps a shear stress of about 1 GPa, and aged them: it put a vacancy (neutral, and +2) or a proton at each O, or a hydride beside each metal atom, relaxed, undid that and relaxed again, and kept any form that was over 0.04 eV lower with no O–O or metal–metal bond. A wider search can still find lower ones. A sputtered or ALD film isn't made so, and its structure may differ.", "known_errors": "An initial-state shift can have the wrong sign beside a defect: in our first 450 or so defects, r²SCAN's hole added 0.4 to 1.0 eV at a hydroxyl, and took 0.3 to 1.0 eV from a metal with trapped electrons, 0.2 ± 0.1 from a hydride's metal and 0.1 ± 0.2 from an O beside a vacancy. Beside a charged defect that was alone, with no free carriers, the shifts would be roughly 0.2 eV higher for each positive charge and lower for each negative one, which can be 100% of them, and that isn't added. The few drawn atoms leave the zero of the shifts with a hole unsure by about 0.04 eV, or 8% of a shift of 0.5 eV. In five defects' cells, a cutoff of 600 eV or four k-points moved r²SCAN's shifts by at most 0.01 eV, or 2% of their mean size. Between gases, such shifts were within about 5% of those of PySCF with all electrons, though each metal had only two or three gases. No larger cell was tried, and no second code has repeated a film.", "lab_check": "Against hydroxyls' measured O 1s shifts in eight crystalline hydroxides and oxyhydroxides, r²SCAN's were 14% (0.16 eV) off on average, mostly too small, which passes our bar of 25%. LAK's and HSE06's were 12% off. In amorphous InGaZnO₄, ZnGa₂O₄ and ZnAl₂O₄, seven separations of O 1s from a metal's line, less the same in that metal's own oxide, were 92% (0.23 eV) off in r²SCAN, which misses that bar, though the sources themselves scatter by 0.1 to 0.3 eV. The shifts of metal–metal bonds in GaSe and InSe had the right sign and were 33% too small, but are too few for a test. No shift at a vacancy or a hydride was checked.", "series": "XPS shifts: added H atoms in amorphous In–Zn oxide (In:Zn = 5:1)", "cell": {"name": "cell 2, site 84", "atoms_with_no_defect": "In60 Zn12 O102", "side_Å": 13.31, "film's_density_g/cm³": 6.63}, "charge": "−1", "hydrogen_is": "H on metal", "atoms_within_4_Å_of_the_defect_or_described_below,_by_their_numbers_in_this_cell,_xyz_in_Å": "H 174: 0.00 0.00 0.00; In 14: -1.46 -1.30 0.33; In 34: 2.01 0.02 -0.19; O 113: 1.18 1.40 -1.64; O 150: -0.92 -1.63 -1.70; O 87: -0.94 -0.57 2.29; O 149: 1.56 -1.83 1.16; In 16: -0.21 0.12 -2.69; O 127: 2.12 0.94 1.78; O 92: -1.68 2.49 0.27; In 46: 0.30 3.04 -0.65; O 84: -3.10 0.12 0.48; In 25: 1.07 -0.79 2.90; In 36: -2.12 1.17 2.19; O 162: -1.54 1.70 -2.56; O 90: 2.92 -1.57 -1.23; O 156: -1.15 -3.38 0.68; In 58: -3.15 1.57 -1.12; O 125: 3.75 1.27 -0.50", "about_this_form": ["This form came from a search for H on metal, which usually isn't the lowest at this charge: in r²SCAN a hydroxyl beside a metal–metal bond is often lower.", "The film doesn't go back once this defect is undone, so its changes include a lasting rearrangement."], "atoms": [{"line": "O 1s of atom 125", "is": "the most changed O within 4 Å", "neighbours_(and_how_many_O_each_metal_has)": "Zn at 2.01 Å (5 O), In at 2.17 Å (5 O), In at 2.23 Å (6 O), In at 2.31 Å (6 O)", "from_the_defect_Å": 3.99, "in_the_perfect_film": "Zn at 1.95 Å (4 O), In at 2.06 Å (5 O), In at 2.13 Å (6 O)", "moved_from_there_Å": 0.33, "initial-state_shift_in_r²SCAN_eV": -0.4, "of_which_the_change_from_the_perfect_film_eV": 0.25, "shift_with_the_hole_eV": {"r²SCAN": -0.48, "LAK": -0.5, "HSE06": -0.51}}, {"line": "In 3d of atom 14", "is": "the nearest metal to an H on metal", "neighbours": "O at 2.12, 2.13, 2.16, 2.18 and 2.34 Å; H at 1.98 Å; nearest metal In at 3.16 Å", "from_the_defect_Å": 1.98, "in_the_perfect_film": "O at 2.08, 2.09, 2.10, 2.15 and 2.24 Å; nearest metal In at 3.17 Å", "moved_from_there_Å": 0.24, "initial-state_shift_in_r²SCAN_eV": 0.26, "of_which_the_change_from_the_perfect_film_eV": -0.15, "shift_with_the_hole_eV": {"r²SCAN": 0.1, "LAK": 0.09, "HSE06": 0.09}}], "other_atoms_within_4_Å": {"columns": "the atom (and its neighbours), its distance from the defect in Å, its initial-state shift in r²SCAN, and the change in that from the perfect film, in eV", "rows": ["In 34 (5 O and 1 H, was 5 O) 2.02 0.11 0.35", "O 113 (In3Zn, was In3) 2.46 0.15 0.18", "O 150 (In4) 2.52 0.21 -0.23", "O 87 (In4) 2.54 0.31 -0.19", "O 149 (In4) 2.67 -0.28 -0.09", "In 16 (5 O) 2.70 -0.01 0.20", "O 127 (In4) 2.92 0.29 0.06", "O 92 (In4) 3.02 0.13 0.07", "In 46 (5 O) 3.12 0.05 0.08", "O 84 (In4) 3.13 0.35 -0.05", "In 25 (6 O) 3.20 -0.32 -0.08", "In 36 (6 O) 3.26 -0.03 0.05", "O 162 (In4) 3.44 -0.12 -0.07", "O 90 (In3) 3.54 -0.14 0.21", "O 156 (In4) 3.63 0.20 -0.05", "In 58 (6 O) 3.69 0.12 -0.03"]}, "initial-state_shifts_in_r²SCAN_of_the_cell's_102_O": {"mean_change_from_the_perfect_film_of_the_11_within_4_Å_eV": 0.01, "greatest_eV": {"here": 0.62, "at_the_same_sites_in_the_perfect_film": 0.62}, "number_over_+0.8_eV": {"here": 0, "at_the_same_sites_in_the_perfect_film": 0}}, "rough_addition_to_the_shifts_beside_the_defect_if_it_were_alone,_with_no_background_or_free_carriers,_as_a_point_charge_in_the_film's_calculated_static_permittivity_eV": -0.16, "mean_seconds_for_one_hole_on_16_vCPUs,_with_the_last_two_starting_from_r²SCAN's_orbitals": {"the start in PBEsol": 171, "r²SCAN": 262, "LAK": 327, "HSE06": 1979}, "run_times": ["r²SCAN ground state, with core levels and field gradients, in VASP, 2 runs (174 to 175 atoms): 627 to 651 s each on 16 vCPUs (AMD EPYC).", "single points with a core hole in r²SCAN, then LAK, then HSE06, in VASP, 2 runs (175 atoms): 2,697 to 2,785 s each on 16 vCPUs (AMD EPYC).", "LAK ground state, with core levels and field gradients, in VASP (175 atoms): 841 s on 16 vCPUs (AMD EPYC).", "HSE06 ground state, with core levels and field gradients, in VASP (175 atoms): 2,593 s on 16 vCPUs (Intel Xeon)."]}